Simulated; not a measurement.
{"formula": "Li2IrPtCd2In2", "space_group": "P-4m2", "property": "plasma frequency and Fermi velocity", "method": {"name": "r²SCAN", "program": "The DFT code and BoltzTraP2 26.3.1", "known_error": "In our tests on 28 metals, its plasma frequencies missed the measured ones by 13% in the median and were mostly too high, most of all in the magnets Fe and FeSn, at 1.7 and 2.6 times the measured."}, "notes": ["BoltzTraP2 interpolated the bands from 2370 irreducible k-points. The sums over the Fermi surface are at 300 K, without spin–orbit coupling. The plasma frequency is Drude's, unscreened. All electrons are taken to have one mean free path λ, which isn't calculated. Correlations that make electrons heavier are left out."], "values": {"plasma_frequency_eV": 6.54, "rms_fermi_velocity_1e5_m_per_s": 9.19, "resistivity_times_mean_free_path_1e-16_ohm_m2": 11.0, "lowest_plasma_frequency_eV": 6.42, "highest_plasma_frequency_eV": 6.6, "resistivity_times_mean_free_path_along_best_axis_1e-16_ohm_m2": 10.7, "resistivity_times_mean_free_path_along_worst_axis_1e-16_ohm_m2": 11.7}, "structure": {"cell": {"a": 4.573, "c": 6.52}, "sites": [["Li", "1a", 0, 0, 0], ["Li", "1c", 0.5, 0.5, 0.5], ["Ir", "1b", 0.5, 0.5, 0], ["Pt", "1d", 0, 0, 0.5], ["Cd", "2g", 0, 0.5, 0.2488], ["In", "2g", 0, 0.5, 0.7557]], "relaxed_in": "r²SCAN", "starting_structure": "a calculated one from the Open Quantum Materials Database"}, "ground_state": {"method": "r²SCAN", "program": "dft", "energy_above_hull_meV_per_atom": 7, "magnetic_order": "none"}, "notes_on_the_results": {"notes": ["The plasma frequency is 6.60 eV in the ab plane and 6.42 along c, with a root mean square of 6.54. On their own k-mesh, these sums have 0.33 states per eV and atom at the Fermi level.", "The resistivity times λ is 10.7 × 10⁻¹⁶ Ω m² in the ab plane and 11.7 along c, with a harmonic mean of 11.0."]}, "run_times": {"this_property": ["r²SCAN single point with band energies, 2 runs (8 atoms, 360 k-points): 31 s (bands at 60 k-points) and 48 s (bands at 144 k-points) on 4 vCPUs (Intel Xeon).", "r²SCAN single point with band energies, 8 runs (8 atoms, 360 k-points): from 11 s (bands at 356 k-points) to 49 s (bands at 1,185 k-points) on 16 vCPUs (Intel Xeon), summing to 3.4 min.", "BoltzTraP2, band interpolation and Boltzmann transport, 5 runs (8 atoms, 6 bands): from 13 s (144 irreducible k-points) to 59 s (2,370 irreducible k-points) on 4 vCPUs (AMD EPYC), summing to 2.1 min.", "Together these used 68 vCPU-minutes."]}}